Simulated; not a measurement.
{"formula": "Ba4Te3", "space_group": "R-3m", "property": "plasma frequency and Fermi velocity", "method": {"name": "r²SCAN+rVV10", "program": "The DFT code and BoltzTraP2 26.3.1", "known_error": "In our tests on 28 metals, its plasma frequencies missed the measured ones by 13% in the median and were mostly too high, most of all in the magnets Fe and FeSn, at 1.7 and 2.6 times the measured."}, "notes": ["BoltzTraP2 interpolated the bands from 256 irreducible k-points. The sums over the Fermi surface are at 300 K, without spin–orbit coupling. The plasma frequency is Drude's, unscreened. All electrons are taken to have one mean free path λ, which isn't calculated. Correlations that make electrons heavier are left out.", "These are the figures of the magnetic order that is given, and can change much with that order."], "caution": "Some of these results are doubtful; see the notes after them.", "structure": {"cell": {"a": 4.9, "c": 48.649}, "sites": [["Ba", "6c", 0, 0, 0.1256], ["Ba", "6c", 0, 0, 0.375], ["Te", "3a", 0, 0, 0], ["Te", "6c", 0, 0, 0.2489]], "relaxed_in": "r²SCAN+rVV10", "starting_structure": "a calculated one from the Alexandria database"}, "values": {"plasma_frequency_eV": 1.05, "rms_fermi_velocity_1e5_m_per_s": 2.85, "resistivity_times_mean_free_path_1e-16_ohm_m2": 130, "lowest_plasma_frequency_eV": 0.29, "highest_plasma_frequency_eV": 1.27, "resistivity_times_mean_free_path_along_best_axis_1e-16_ohm_m2": 89.4, "resistivity_times_mean_free_path_along_worst_axis_1e-16_ohm_m2": null}, "ground_state": {"method": "r²SCAN+rVV10", "program": "dft", "energy_above_hull_meV_per_atom": null, "magnetic_order": "antiferromagnetic", "kind_of_order_is_decided_in_this_method": false}, "notes_on_the_results": {"notes": ["The plasma frequency is 1.27 eV in the ab plane and 0.29 along c, with a root mean square of 1.05. On their own k-mesh, these sums have 0.25 states per eV and atom at the Fermi level.", "The resistivity times λ is 89.4 × 10⁻¹⁶ Ω m² in the ab plane and 1400 along c, with a harmonic mean of 130. A product of over 999 isn't given as a value, since it is only rough, and the k-mesh's noise can make it far too low.", "In this method it has few carriers, whose number rests on a slight overlap of the bands, so these figures are only rough.", "The remaining notes are on the crystal's structure and ground state.", "The magnetic order is undecided, since the lowest states are too close to rank with confidence. The spin density's absolute value adds up to 0.69 μB per formula unit, and the moments within atomic spheres, without their signs, to 0.02. Before it's relaxed, this state lies 7.0 meV per atom below the one without spin. Another pattern of the spins is too close in energy to rank, so the pattern is in doubt, and with it the bands near the Fermi level. DFT often gives a metal weak moments that the real one lacks, so this one's may not be real.", "The lowest ferrimagnetic state lies 0.3 meV per atom above this one, with the full k-points and before either is relaxed.", "A listed phase of this formula and space group, which may be the crystal itself, relaxes to a magnetic state that is too close in energy to rank, so the kind of order isn't decided.", "The energy above the hull has no value, since the competing phases weren't searched for spins that no one atom holds, which could lower them too. The crystal's state without spin lies at least 53 meV per atom above the hull, by our list of measured and predicted phases in the same method, and perhaps much more."]}, "run_times": {"this_property": ["r²SCAN+rVV10 single point with band energies, 2 runs (14 atoms, 196 k-points, spin-polarised): 1.9 min (bands at 21 k-points) and 2.6 min (bands at 44 k-points) on 4 vCPUs (Intel Xeon).", "r²SCAN+rVV10 single point with band energies, 5 runs (14 atoms, 196 k-points, spin-polarised): from 2.0 min (bands at 256 k-points) to 8.3 min (bands at 320 k-points) on 16 vCPUs (Intel Xeon), summing to 24 min.", "BoltzTraP2, band interpolation and Boltzmann transport, 4 runs (14 atoms): from 2 s (12 bands, 44 irreducible k-points) to 4 s (12 bands, 256 irreducible k-points) on 4 vCPUs, summing to 12 s.", "Together these used 6.8 vCPU-hours."]}}